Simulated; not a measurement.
{"formula": "CaNi2O4", "space_group": "Cmcm", "property": "orbital make-up of the electronic states", "method": {"name": "r²SCAN+U (U = 2.4 eV on Ni), with Löwdin's projections of the states", "program": "our DFT code", "known_error": "In our tests on eleven compounds of Cr to Ni, VASP's U, which acts on other orbitals than our DFT code's, gave the d states 1 to 9 points more of the valence edge, in one made the lowest empty state another band's, and moved the d states' centre up by up to 0.4 eV and the anion's p down by up to 0.6 in the five where those were compared, while another choice of orbitals often changes a share by 10 to 60% of itself."}, "notes": ["Our DFT code projects the states on free atoms' orbitals, made orthogonal by Löwdin's method, and our own script averages over energy, so counts and shares are approximate.", "A shell's centre is the mean energy of the middle 80% of its filled states, over all its element's atoms, and its marks are the means around their 10% and 90% points. Its count includes its share of the bonds, so a formally empty shell has one too.", "What a shell has below the lowest energy that is counted, as in the 2s bands of N, O and F, is left out, so its count can be short.", "Energies are from the Fermi level, and states are counted down to −12 eV. A shell may have gaps between its marks, so its centre is a mean and needn't be a level. Weight in a distant band can pull a mark far out, and the centre too.", "The U lowers the filled states of the shell that it acts on and raises the empty ones, so these figures depend on its size.", "Densities of states are of both spins, and are converged to about 5%, except beside narrow peaks and in dips. Those at the Fermi level are averaged over about 0.1 eV, so beside a steep edge they take in its tail.", "The rest of the states lies in shells that aren't named, such as most elements' outer s, or in no orbital, as between the atoms. Most metals' empty p shells aren't projected on, so their neighbours' counts and shares take in part of that weight.", "The empty d shell of Ca is projected on for the shares, and not for the counts.", "The d shell of Ca is wide enough to take in part of the neighbours' states, so its weight at the Fermi level can be too high.", "The remaining notes are on the crystal's structure and ground state.", "r²SCAN+U can choose the wrong magnetic order, or give one to a crystal that really has none."], "caution": "The crystal's structure or ground state is in some doubt; see the notes after the results.", "values": {"filled_shells": {"Ni 3d": {"electrons_per_atom": 8.1, "centre_eV": -3.68, "lower_mark_eV": -5.8, "upper_mark_eV": -1.5}, "O 2p": {"electrons_per_atom": 5.1, "centre_eV": -3.1, "lower_mark_eV": -5.8, "upper_mark_eV": -0.9}}, "states_at_the_fermi_level_per_eV_per_atom": 0.17, "mean_states_per_eV_per_atom_in_ranges_from_the_fermi_level": {"−1.5 to 0 eV": 0.64, "−0.3 to 0 eV": 0.2, "0 to 0.3 eV": 0.22, "0 to 1.5 eV": 0.19}, "shares_at_the_fermi_level_percent": {"O 2p": 66, "Ni 3d": 29, "Ca 3d": 2, "the rest": 3}, "states_at_the_fermi_level_per_eV_per_atom_of_its_element": {"Ca 3d": 0.024, "Ni 3d": 0.17, "O 2p": 0.2}}, "structure": {"cell": {"a": 3.029, "b": 9.644, "c": 9.538}, "sites": [["Ca", "4c", 0, 0.106, 0.25], ["Ni", "8f", 0, 0.3612, 0.0685], ["O", "4a", 0, 0, 0], ["O", "4c", 0, 0.4359, 0.25], ["O", "8f", 0, 0.2692, 0.6056]], "relaxed_in": "r²SCAN+U (U = 2.4 eV on Ni)", "starting_structure": "a calculated one from the Materials Project"}, "ground_state": {"method": "r²SCAN+U", "program": "our DFT code", "energy_above_hull_meV_per_atom": 51, "magnetic_order": "ferromagnetic"}, "notes_on_the_results": {"notes": ["Within 1.5 eV of the Fermi level the density of states, per eV and atom and averaged over about 0.1 eV, is highest (1.06) at −1.15 eV. Within 1.5 eV of the Fermi level it is lowest (0.035) at the upper end of that range.", "The remaining notes are on the crystal's structure and ground state.", "Another structure of this formula, one from the Materials Project in space group Pnma, lies 41 meV per atom below the crystal.", "The electrons with a U may settle in several states, and this is the lowest that a search found in this cell.", "The crystal comes out as a metal with its U, which suits insulators: a U favours moments, and an order of charges or orbitals that would open a gap can be missed."]}, "run_times": {"this_property": ["Our DFT code, r²SCAN+U single point with density of states, 2 runs (14 atoms, 576 k-points, 3,703-point k-mesh for the density of states, spin-polarised): 1.7 min each on 16 vCPUs (AMD EPYC).", "Of these, the runs added for the analysis of the shells (methods run: r²SCAN+U) used 27 vCPU-minutes.", "Of these, the runs added for the analysis of the Fermi level (methods run: r²SCAN+U) used 27 vCPU-minutes.", "A calculation may also rest on runs that weren't added for it."]}}